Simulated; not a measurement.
{"material": "monolayer PtTe₂ on Ru(10-11)", "family": "contacts to monolayer semiconductors", "design": {"channel": "1T-PtTe2", "contact": "Ru", "face": "(10-11)"}, "system": "monolayer PtTe₂ on Ru(10-11)", "channel": "PtTe₂", "contact": "Ru", "contact_structure": "hcp", "contact_face": "(10-11)", "method": "One unstrained sheet on a slab of the contact, relaxed in r²SCAN+rVV10 by our DFT code, with 0.1 eV of Gaussian smearing, from a structure that the learned potential PET-MAD had chosen and relaxed. The free sheet's HSE06 band edges, with spin–orbit shifts from r²SCAN in VASP, are placed by the electrostatic potential at the sheet's innermost atoms. The values are the cells' weighted mean.", "check_against_measurements": {"summary": "Against published spectra of 18 monolayers on clean conductors (such as those of Bruix et al.), hole barriers were 0.20 eV off (root mean square, and 0.64 at worst), and the change from one channel to another 0.13 eV off, while three monolayer transistors' electron barriers (Xing et al. and Liu et al.) were 0.16 to 0.63 eV under the calculated ones. The change from one contact to another is much less sure: in those spectra it was 0.23 eV off, no better than predicting no change (0.20), and in devices, mostly of thicker flakes that were calculated as one sheet, it was 0.34 eV off against 0.42, a gain that rests on one laboratory's series, with only 5 of 14 large calculated changes measured at half their size or more. One more measured contact gave no result, as its relaxation didn't settle. A later comparison, with one spectrum each of MoSSe, WSSe, PtTe₂, phosphorene, arsenene and PbI₂ (such as that of Sakano et al.), was worse: their hole barriers were 0.38 eV off (0.73 for phosphorene), and a change of channel 0.41 eV, against 0.73 for predicting none. Beyond those, only the dichalcogenides of Mo and W, PtSe₂, InSe and GaSe were compared. The other properties, the metallic compounds and most of the other contacts weren't.", "properties": {"electron barrier": {"bar": "missed, with an error of 0.23 eV in a change of contact in spectra, against 0.20 for predicting no change, though it met the bar in devices and, over all the spectra, for a change of channel", "least_change_taken_as_resolved": "0.45 eV"}, "hole barrier": {"bar": "missed, with an error of 0.23 eV in a change of contact in spectra, against 0.20 for predicting no change, though it met the bar in devices and, over all the spectra, for a change of channel", "least_change_taken_as_resolved": "0.45 eV"}}, "failed": {"a barrier's change between two contacts, against spectra": "an error in a change of 0.23 eV, against a bar of 0.40 and 0.20 for predicting no change, though it beat that against devices"}}, "limits": "This is an ideal, clean and static contact to an undoped sheet, unlike a metal that is evaporated straight onto one. The free sheet's edges are moved rigidly, which leaves out the contact's screening of the gap and the mixing of their states. Barriers read from transistors can be far lower. Only pure Fe, Co and Ni have spin, and no charge density wave is looked for, though a contact's free top layer can relax into one. The sheet can shift one thin slab's work function by up to about 0.3 eV.", "caution": "Some of these results are doubtful; see the notes after them.", "definitions": "The electron barrier is the sheet's conduction edge less the Fermi level, and the hole barrier the Fermi level less its valence edge. The spacing is between the two facing planes of atoms. The work of separation parts the two without letting either relax.", "free_sheet": {"structure": "1T", "lattice_A": [3.959, 3.959], "ionisation_energy_eV": 4.578, "electron_affinity_eV": 3.926}, "values": {"electron_barrier_eV": 1.047, "hole_barrier_eV": -0.396, "work_function_of_slab_underside_eV": 5.124, "vacuum_level_change_on_adding_sheet_eV": -0.407, "rigid_work_of_separation_J_per_m2": 2.008, "spacing_between_outer_planes_A": 2.233}, "cells": [{"contact_thickness": "10 planes", "contact_strains": [-0.0049, -0.0443], "area_A2": 149.28, "weight": 0.5, "values": {"electron_barrier_eV": 1.051, "hole_barrier_eV": -0.4, "work_function_of_slab_underside_eV": 5.133, "vacuum_level_change_on_adding_sheet_eV": -0.412, "rigid_work_of_separation_J_per_m2": 2.008, "spacing_between_outer_planes_A": 2.234}, "largest_force_eV_per_A": 0.018, "structure_from_learned_potential": {"cell_A": [[-1.979, 10.285, 0.0], [-13.855, -3.428, 0.0], [0.0, 0.0, 27.795]], "symbols": ["Te", "Pt", "Te", "Te", "Pt", "Te", "Te", "Pt", "Te", "Te", "Pt", "Te", "Te", "Pt", "Te", "Te", "Pt", "Te", "Te", "Pt", "Te", "Te", "Pt", "Te", "Te", "Pt", "Te", "Te", "Pt", "Te", "Te", "Pt", "Te", "Ru", "Ru", "Ru", "Ru", "Ru", "Ru", "Ru", "Ru", "Ru", "Ru", "Ru", "Ru", "Ru", "Ru", "Ru", "Ru", "Ru", "Ru", "Ru", "Ru", "Ru", "Ru", "Ru", "Ru", "Ru", "Ru", "Ru", "Ru", "Ru", "Ru", "Ru", "Ru", "Ru", "Ru", "Ru", "Ru", "Ru", "Ru", "Ru", "Ru", "Ru", "Ru", "Ru", "Ru", "Ru", "Ru", "Ru", "Ru", "Ru", "Ru", "Ru", "Ru", "Ru", "Ru", "Ru", "Ru", "Ru", "Ru", "Ru", "Ru", "Ru", "Ru", "Ru", "Ru", "Ru", "Ru", "Ru", "Ru", "Ru", "Ru", "Ru", "Ru", "Ru", "Ru", "Ru", "Ru", "Ru", "Ru", "Ru", "Ru", "Ru", "Ru", "Ru", "Ru", "Ru", "Ru", "Ru", "Ru", "Ru", "Ru", "Ru", "Ru", "Ru", "Ru", "Ru", "Ru", "Ru", "Ru", "Ru", "Ru", "Ru", "Ru", "Ru", "Ru", "Ru", "Ru", "Ru", "Ru", "Ru", "Ru", "Ru", "Ru", "Ru", "Ru", "Ru", "Ru", "Ru", "Ru", "Ru", "Ru"], "positions_A": [[-16.634, 5.908, 20.649], [-16.627, 8.241, 19.321], [-14.65, 7.022, 17.87], [-18.624, 9.319, 20.771], [-18.639, 11.634, 19.348], [-16.625, 10.593, 17.886], [-12.71, 5.832, 20.709], [-12.702, 8.186, 19.372], [-10.706, 7.158, 17.933], [-14.658, 9.387, 20.771], [-14.637, 11.649, 19.303], [-12.767, 10.377, 17.753], [-16.646, 12.797, 20.715], [-16.642, 15.008, 19.21], [-14.542, 13.922, 17.705], [-8.752, 5.944, 20.795], [-8.729, 8.226, 19.332], [-6.8, 7.035, 17.804], [-10.714, 9.426, 20.72], [-10.72, 11.617, 19.182], [-8.7, 10.476, 17.672], [-12.636, 12.761, 20.68], [-12.646, 15.082, 19.296], [-10.677, 13.914, 17.784], [-4.747, 6.022, 20.747], [-4.785, 8.226, 19.213], [-2.869, 7.007, 17.728], [-6.732, 9.331, 20.711], [-6.761, 11.632, 19.319], [-4.797, 10.55, 17.768], [-8.781, 12.729, 20.715], [-8.743, 15.083, 19.405], [-6.794, 13.932, 17.993], [0.066, 0.015, 15.524], [-0.41, 2.573, 15.539], [-4.833, 0.592, 15.666], [-9.318, -1.418, 15.583], [-0.913, 5.157, 15.534], [-5.354, 3.166, 15.53], [-9.805, 1.178, 15.525], [-1.394, 7.734, 15.561], [-5.859, 5.723, 15.553], [-10.316, 3.743, 15.607], [-6.355, 8.314, 15.505], [-10.81, 6.293, 15.516], [-13.236, 7.228, 15.254], [-11.755, -0.489, 15.256], [-2.336, 0.948, 15.24], [-6.805, -1.062, 15.241], [-12.252, 2.092, 15.254], [-2.839, 3.508, 15.223], [-7.28, 1.516, 15.25], [-12.745, 4.668, 15.233], [-3.349, 6.068, 15.249], [-7.78, 4.079, 15.258], [-3.836, 8.658, 15.245], [-8.286, 6.65, 15.253], [-14.498, 5.736, 13.526], [-13.013, -1.977, 13.526], [-3.612, -0.549, 13.526], [-10.044, 7.736, 13.526], [-13.508, 0.594, 13.526], [-4.107, 2.022, 13.526], [-8.56, 0.023, 13.526], [-14.003, 3.165, 13.526], [-4.601, 4.594, 13.526], [-9.055, 2.594, 13.526], [-5.096, 7.165, 13.526], [-9.55, 5.165, 13.526], [-11.966, 6.121, 13.203], [-10.482, -1.592, 13.203], [-1.08, -0.164, 13.203], [-7.513, 8.121, 13.203], [-10.976, 0.979, 13.203], [-1.575, 2.407, 13.203], [-6.028, 0.407, 13.203], [-11.471, 3.55, 13.203], [-2.07, 4.978, 13.203], [-6.523, 2.978, 13.203], [-2.564, 7.55, 13.203], [-7.018, 5.55, 13.203], [-13.162, 4.616, 11.418], [-13.656, 7.187, 11.418], [-4.255, 8.616, 11.418], [-8.708, 6.616, 11.418], [-12.172, -0.526, 11.418], [-2.77, 0.902, 11.418], [-7.224, -1.098, 11.418], [-12.667, 2.045, 11.418], [-3.265, 3.474, 11.418], [-7.718, 1.474, 11.418], [-3.76, 6.045, 11.418], [-8.213, 4.045, 11.418], [-10.63, 5.001, 11.091], [-11.124, 7.572, 11.091], [-15.578, 5.572, 11.091], [-6.176, 7.001, 11.091], [-9.64, -0.142, 11.091], [-14.093, -2.141, 11.091], [-4.692, -0.713, 11.091], [-10.135, 2.43, 11.091], [-14.588, 0.43, 11.091], [-5.186, 1.858, 11.091], [-15.083, 3.001, 11.091], [-5.681, 4.43, 11.091], [-11.825, 3.496, 9.309], [-12.32, 6.067, 9.309], [-2.918, 7.496, 9.309], [-7.372, 5.496, 9.309], [-10.835, -1.646, 9.309], [-1.434, -0.218, 9.309], [-7.866, 8.067, 9.309], [-11.33, 0.925, 9.309], [-1.928, 2.353, 9.309], [-6.382, 0.354, 9.309], [-2.423, 4.924, 9.309], [-6.877, 2.925, 9.309], [-9.293, 3.881, 9.003], [-9.788, 6.452, 9.003], [-14.241, 4.452, 9.003], [-4.84, 5.881, 9.003], [-8.304, -1.262, 9.003], [-14.736, 7.023, 9.003], [-5.334, 8.452, 9.003], [-8.798, 1.31, 9.003], [-13.252, -0.69, 9.003], [-3.85, 0.738, 9.003], [-13.746, 1.881, 9.003], [-4.345, 3.309, 9.003], [-10.489, 2.376, 7.26], [-10.983, 4.947, 7.26], [-1.582, 6.376, 7.26], [-6.035, 4.376, 7.26], [-11.478, 7.518, 7.26], [-2.077, 8.947, 7.26], [-6.53, 6.947, 7.26], [-9.994, -0.195, 7.26], [-0.592, 1.233, 7.26], [-5.046, -0.767, 7.26], [-1.087, 3.804, 7.26], [-5.54, 1.805, 7.26], [-7.957, 2.761, 7.0], [-8.452, 5.332, 7.0], [-12.905, 3.332, 7.0], [-3.503, 4.76, 7.0], [-8.946, 7.903, 7.0], [-13.4, 5.903, 7.0], [-3.998, 7.332, 7.0], [-7.462, 0.19, 7.0], [-11.915, -1.81, 7.0], [-2.514, -0.382, 7.0], [-12.41, 0.761, 7.0], [-3.008, 2.189, 7.0]]}, "structure_after_dft": {"cell_A": [[-1.979, 10.285, 0.0], [-13.855, -3.428, 0.0], [0.0, 0.0, 27.795]], "symbols": ["Te", "Pt", "Te", "Te", "Pt", "Te", "Te", "Pt", "Te", "Te", "Pt", "Te", "Te", "Pt", "Te", "Te", "Pt", "Te", "Te", "Pt", "Te", "Te", "Pt", "Te", "Te", "Pt", "Te", "Te", "Pt", "Te", "Te", "Pt", "Te", "Ru", "Ru", "Ru", "Ru", "Ru", "Ru", "Ru", "Ru", "Ru", "Ru", "Ru", "Ru", "Ru", "Ru", "Ru", "Ru", "Ru", "Ru", "Ru", "Ru", "Ru", "Ru", "Ru", "Ru", "Ru", "Ru", "Ru", "Ru", "Ru", "Ru", "Ru", "Ru", "Ru", "Ru", "Ru", "Ru", "Ru", "Ru", "Ru", "Ru", "Ru", "Ru", "Ru", "Ru", "Ru", "Ru", "Ru", "Ru", "Ru", "Ru", "Ru", "Ru", "Ru", "Ru", "Ru", "Ru", "Ru", "Ru", "Ru", "Ru", "Ru", "Ru", "Ru", "Ru", "Ru", "Ru", "Ru", "Ru", "Ru", "Ru", "Ru", "Ru", "Ru", "Ru", "Ru", "Ru", "Ru", "Ru", "Ru", "Ru", "Ru", "Ru", "Ru", "Ru", "Ru", "Ru", "Ru", "Ru", "Ru", "Ru", "Ru", "Ru", "Ru", "Ru", "Ru", "Ru", "Ru", "Ru", "Ru", "Ru", "Ru", "Ru", "Ru", "Ru", "Ru", "Ru", "Ru", "Ru", "Ru", "Ru", "Ru", "Ru", "Ru", "Ru", "Ru", "Ru", "Ru", "Ru", "Ru", "Ru"], "positions_A": [[-16.613, 5.856, 20.547], [-16.638, 8.19, 19.223], [-14.617, 6.978, 17.799], [-18.657, 9.235, 20.658], [-18.681, 11.581, 19.295], [-16.678, 10.564, 17.845], [-12.748, 5.75, 20.62], [-12.729, 8.143, 19.355], [-10.747, 7.091, 17.948], [-14.697, 9.336, 20.71], [-14.669, 11.597, 19.265], [-12.81, 10.322, 17.717], [-16.693, 12.775, 20.632], [-16.656, 14.955, 19.097], [-14.57, 13.839, 17.658], [-8.797, 5.876, 20.74], [-8.757, 8.168, 19.304], [-6.869, 6.968, 17.752], [-10.732, 9.41, 20.67], [-10.729, 11.568, 19.114], [-8.748, 10.403, 17.662], [-12.643, 12.694, 20.612], [-12.667, 15.014, 19.228], [-10.675, 13.855, 17.736], [-4.768, 5.997, 20.696], [-4.81, 8.174, 19.168], [-2.927, 6.951, 17.7], [-6.753, 9.283, 20.646], [-6.778, 11.562, 19.217], [-4.782, 10.46, 17.71], [-8.785, 12.652, 20.635], [-8.776, 15.036, 19.372], [-6.835, 13.886, 17.98], [0.005, 0.021, 15.513], [-0.459, 2.574, 15.513], [-4.901, 0.595, 15.624], [-9.382, -1.406, 15.546], [-0.965, 5.156, 15.522], [-5.406, 3.175, 15.533], [-9.857, 1.186, 15.517], [-1.441, 7.743, 15.556], [-5.906, 5.729, 15.52], [-10.372, 3.751, 15.606], [-6.406, 8.317, 15.503], [-10.855, 6.313, 15.517], [-13.29, 7.215, 15.26], [-11.8, -0.49, 15.259], [-2.382, 0.939, 15.23], [-6.86, -1.061, 15.243], [-12.297, 2.094, 15.252], [-2.891, 3.5, 15.232], [-7.322, 1.51, 15.248], [-12.773, 4.664, 15.229], [-3.388, 6.071, 15.248], [-7.829, 4.067, 15.251], [-3.879, 8.65, 15.252], [-8.332, 6.646, 15.262], [-14.498, 5.736, 13.536], [-13.013, -1.977, 13.536], [-3.612, -0.549, 13.536], [-10.044, 7.736, 13.536], [-13.508, 0.594, 13.536], [-4.107, 2.022, 13.536], [-8.56, 0.023, 13.536], [-14.003, 3.165, 13.536], [-4.601, 4.594, 13.536], [-9.055, 2.594, 13.536], [-5.096, 7.165, 13.536], [-9.55, 5.165, 13.536], [-11.966, 6.121, 13.193], [-10.482, -1.592, 13.193], [-1.08, -0.164, 13.193], [-7.513, 8.121, 13.193], [-10.976, 0.979, 13.193], [-1.575, 2.407, 13.193], [-6.028, 0.407, 13.193], [-11.471, 3.55, 13.193], [-2.07, 4.978, 13.193], [-6.523, 2.978, 13.193], [-2.564, 7.55, 13.193], [-7.018, 5.55, 13.193], [-13.162, 4.616, 11.429], [-13.656, 7.187, 11.429], [-4.255, 8.616, 11.429], [-8.708, 6.616, 11.429], [-12.172, -0.526, 11.429], [-2.77, 0.902, 11.429], [-7.224, -1.098, 11.429], [-12.667, 2.045, 11.429], [-3.265, 3.474, 11.429], [-7.718, 1.474, 11.429], [-3.76, 6.045, 11.429], [-8.213, 4.045, 11.429], [-10.63, 5.001, 11.107], [-11.124, 7.572, 11.107], [-15.578, 5.572, 11.107], [-6.176, 7.001, 11.107], [-9.64, -0.142, 11.107], [-14.093, -2.141, 11.107], [-4.692, -0.713, 11.107], [-10.135, 2.43, 11.107], [-14.588, 0.43, 11.107], [-5.186, 1.858, 11.107], [-15.083, 3.001, 11.107], [-5.681, 4.43, 11.107], [-11.825, 3.496, 9.329], [-12.32, 6.067, 9.329], [-2.918, 7.496, 9.329], [-7.372, 5.496, 9.329], [-10.835, -1.646, 9.329], [-1.434, -0.218, 9.329], [-7.866, 8.067, 9.329], [-11.33, 0.925, 9.329], [-1.928, 2.353, 9.329], [-6.382, 0.354, 9.329], [-2.423, 4.924, 9.329], [-6.877, 2.925, 9.329], [-9.293, 3.881, 9.009], [-9.788, 6.452, 9.009], [-14.241, 4.452, 9.009], [-4.84, 5.881, 9.009], [-8.304, -1.262, 9.009], [-14.736, 7.023, 9.009], [-5.334, 8.452, 9.009], [-8.798, 1.31, 9.009], [-13.252, -0.69, 9.009], [-3.85, 0.738, 9.009], [-13.746, 1.881, 9.009], [-4.345, 3.309, 9.009], [-10.489, 2.376, 7.299], [-10.983, 4.947, 7.299], [-1.582, 6.376, 7.299], [-6.035, 4.376, 7.299], [-11.478, 7.518, 7.299], [-2.077, 8.947, 7.299], [-6.53, 6.947, 7.299], [-9.994, -0.195, 7.299], [-0.592, 1.233, 7.299], [-5.046, -0.767, 7.299], [-1.087, 3.804, 7.299], [-5.54, 1.805, 7.299], [-7.957, 2.761, 7.025], [-8.452, 5.332, 7.025], [-12.905, 3.332, 7.025], [-3.503, 4.76, 7.025], [-8.946, 7.903, 7.025], [-13.4, 5.903, 7.025], [-3.998, 7.332, 7.025], [-7.462, 0.19, 7.025], [-11.915, -1.81, 7.025], [-2.514, -0.382, 7.025], [-12.41, 0.761, 7.025], [-3.008, 2.189, 7.025]]}}, {"contact_thickness": "12 planes", "contact_strains": [-0.0049, -0.0443], "area_A2": 149.28, "weight": 0.5, "values": {"electron_barrier_eV": 1.043, "hole_barrier_eV": -0.392, "work_function_of_slab_underside_eV": 5.116, "vacuum_level_change_on_adding_sheet_eV": -0.403, "rigid_work_of_separation_J_per_m2": 2.009, "spacing_between_outer_planes_A": 2.232}, "largest_force_eV_per_A": 0.029, "structure_from_learned_potential": {"cell_A": [[-1.979, 10.285, 0.0], [-13.855, -3.428, 0.0], [0.0, 0.0, 29.89]], "symbols": ["Te", "Pt", "Te", "Te", "Pt", "Te", "Te", "Pt", "Te", "Te", "Pt", "Te", "Te", "Pt", "Te", "Te", "Pt", "Te", "Te", "Pt", "Te", "Te", "Pt", "Te", "Te", "Pt", "Te", "Te", "Pt", "Te", "Te", "Pt", "Te", "Ru", "Ru", "Ru", "Ru", "Ru", "Ru", "Ru", "Ru", "Ru", "Ru", "Ru", "Ru", "Ru", "Ru", "Ru", "Ru", "Ru", "Ru", "Ru", "Ru", "Ru", "Ru", "Ru", "Ru", "Ru", "Ru", "Ru", "Ru", "Ru", "Ru", "Ru", "Ru", "Ru", "Ru", "Ru", "Ru", "Ru", "Ru", "Ru", "Ru", "Ru", "Ru", "Ru", "Ru", "Ru", "Ru", "Ru", "Ru", "Ru", "Ru", "Ru", "Ru", "Ru", "Ru", "Ru", "Ru", "Ru", "Ru", "Ru", "Ru", "Ru", "Ru", "Ru", "Ru", "Ru", "Ru", "Ru", "Ru", "Ru", "Ru", "Ru", "Ru", "Ru", "Ru", "Ru", "Ru", "Ru", "Ru", "Ru", "Ru", "Ru", "Ru", "Ru", "Ru", "Ru", "Ru", "Ru", "Ru", "Ru", "Ru", "Ru", "Ru", "Ru", "Ru", "Ru", "Ru", "Ru", "Ru", "Ru", "Ru", "Ru", "Ru", "Ru", "Ru", "Ru", "Ru", "Ru", "Ru", "Ru", "Ru", "Ru", "Ru", "Ru", "Ru", "Ru", "Ru", "Ru", "Ru", "Ru", "Ru", "Ru", "Ru", "Ru", "Ru", "Ru", "Ru", "Ru", "Ru", "Ru", "Ru", "Ru", "Ru", "Ru", "Ru", "Ru", "Ru", "Ru", "Ru", "Ru", "Ru", "Ru", "Ru", "Ru", "Ru"], "positions_A": [[-26.028, 2.136, 22.805], [-25.993, 4.488, 21.496], [-24.049, 3.322, 20.08], [-27.984, 5.626, 22.89], [-27.965, 7.911, 21.429], [-26.02, 6.742, 19.914], [-22.016, 2.127, 22.852], [-22.037, 4.452, 21.444], [-20.022, 3.423, 19.984], [-23.976, 5.695, 22.849], [-24.01, 7.908, 21.325], [-22.11, 6.678, 19.831], [-25.968, 9.017, 22.81], [-25.997, 11.308, 21.404], [-24.02, 10.23, 19.863], [-18.062, 2.202, 22.864], [-18.036, 4.47, 21.401], [-16.159, 3.202, 19.848], [-20.045, 5.629, 22.804], [-20.035, 7.829, 21.285], [-17.927, 6.733, 19.778], [-21.994, 9.017, 22.738], [-21.995, 11.344, 21.397], [-20.006, 10.127, 19.935], [-14.107, 2.262, 22.818], [-14.121, 4.453, 21.279], [-12.12, 3.302, 19.772], [-16.04, 5.586, 22.776], [-16.047, 7.907, 21.391], [-14.081, 6.753, 19.876], [-18.093, 8.94, 22.796], [-18.076, 11.298, 21.473], [-16.088, 10.262, 20.036], [0.08, 0.03, 17.719], [-0.418, 2.582, 17.609], [-4.857, 0.593, 17.652], [-9.322, -1.42, 17.646], [-0.907, 5.154, 17.679], [-5.382, 3.158, 17.62], [-9.82, 1.17, 17.6], [-1.396, 7.749, 17.613], [-5.853, 5.714, 17.628], [-10.279, 3.734, 17.744], [-6.355, 8.297, 17.632], [-10.798, 6.308, 17.623], [-13.222, 7.223, 17.349], [-11.75, -0.492, 17.341], [-2.352, 0.954, 17.326], [-6.813, -1.073, 17.344], [-12.249, 2.078, 17.335], [-2.846, 3.513, 17.353], [-7.301, 1.516, 17.339], [-12.725, 4.659, 17.344], [-3.341, 6.083, 17.351], [-7.783, 4.091, 17.333], [-3.84, 8.661, 17.344], [-8.282, 6.652, 17.317], [-14.498, 5.736, 15.62], [-13.013, -1.977, 15.62], [-3.612, -0.549, 15.62], [-10.044, 7.736, 15.62], [-13.508, 0.594, 15.62], [-4.107, 2.022, 15.62], [-8.56, 0.023, 15.62], [-14.003, 3.165, 15.62], [-4.601, 4.594, 15.62], [-9.055, 2.594, 15.62], [-5.096, 7.165, 15.62], [-9.55, 5.165, 15.62], [-11.966, 6.121, 15.298], [-10.482, -1.592, 15.298], [-1.08, -0.164, 15.298], [-7.513, 8.121, 15.298], [-10.976, 0.979, 15.298], [-1.575, 2.407, 15.298], [-6.028, 0.407, 15.298], [-11.471, 3.55, 15.298], [-2.07, 4.978, 15.298], [-6.523, 2.978, 15.298], [-2.564, 7.55, 15.298], [-7.018, 5.55, 15.298], [-13.162, 4.616, 13.511], [-13.656, 7.187, 13.511], [-4.255, 8.616, 13.511], [-8.708, 6.616, 13.511], [-12.172, -0.526, 13.511], [-2.77, 0.902, 13.511], [-7.224, -1.098, 13.511], [-12.667, 2.045, 13.511], [-3.265, 3.474, 13.511], [-7.718, 1.474, 13.511], [-3.76, 6.045, 13.511], [-8.213, 4.045, 13.511], [-10.63, 5.001, 13.177], [-11.124, 7.572, 13.177], [-15.578, 5.572, 13.177], [-6.176, 7.001, 13.177], [-9.64, -0.142, 13.177], [-14.093, -2.141, 13.177], [-4.692, -0.713, 13.177], [-10.135, 2.43, 13.177], [-14.588, 0.43, 13.177], [-5.186, 1.858, 13.177], [-15.083, 3.001, 13.177], [-5.681, 4.43, 13.177], [-11.825, 3.496, 11.426], [-12.32, 6.067, 11.426], [-2.918, 7.496, 11.426], [-7.372, 5.496, 11.426], [-10.835, -1.646, 11.426], [-1.434, -0.218, 11.426], [-7.866, 8.067, 11.426], [-11.33, 0.925, 11.426], [-1.928, 2.353, 11.426], [-6.382, 0.354, 11.426], [-2.423, 4.924, 11.426], [-6.877, 2.925, 11.426], [-9.293, 3.881, 11.093], [-9.788, 6.452, 11.093], [-14.241, 4.452, 11.093], [-4.84, 5.881, 11.093], [-8.304, -1.262, 11.093], [-14.736, 7.023, 11.093], [-5.334, 8.452, 11.093], [-8.798, 1.31, 11.093], [-13.252, -0.69, 11.093], [-3.85, 0.738, 11.093], [-13.746, 1.881, 11.093], [-4.345, 3.309, 11.093], [-10.489, 2.376, 9.307], [-10.983, 4.947, 9.307], [-1.582, 6.376, 9.307], [-6.035, 4.376, 9.307], [-11.478, 7.518, 9.307], [-2.077, 8.947, 9.307], [-6.53, 6.947, 9.307], [-9.994, -0.195, 9.307], [-0.592, 1.233, 9.307], [-5.046, -0.767, 9.307], [-1.087, 3.804, 9.307], [-5.54, 1.805, 9.307], [-7.957, 2.761, 9.003], [-8.452, 5.332, 9.003], [-12.905, 3.332, 9.003], [-3.503, 4.76, 9.003], [-8.946, 7.903, 9.003], [-13.4, 5.903, 9.003], [-3.998, 7.332, 9.003], [-7.462, 0.19, 9.003], [-11.915, -1.81, 9.003], [-2.514, -0.382, 9.003], [-12.41, 0.761, 9.003], [-3.008, 2.189, 9.003], [-9.152, 1.256, 7.261], [-9.647, 3.827, 7.261], [-14.1, 1.827, 7.261], [-4.699, 3.256, 7.261], [-10.142, 6.398, 7.261], [-14.595, 4.398, 7.261], [-5.194, 5.827, 7.261], [-8.657, -1.315, 7.261], [-15.09, 6.97, 7.261], [-5.688, 8.398, 7.261], [-13.606, -0.744, 7.261], [-4.204, 0.684, 7.261], [-6.62, 1.64, 7.0], [-7.115, 4.212, 7.0], [-11.568, 2.212, 7.0], [-2.167, 3.64, 7.0], [-7.61, 6.783, 7.0], [-12.063, 4.783, 7.0], [-2.662, 6.212, 7.0], [-6.125, -0.931, 7.0], [-12.558, 7.354, 7.0], [-3.156, 8.783, 7.0], [-11.074, -0.359, 7.0], [-1.672, 1.069, 7.0]]}, "structure_after_dft": {"cell_A": [[-1.979, 10.285, 0.0], [-13.855, -3.428, 0.0], [0.0, 0.0, 29.89]], "symbols": ["Te", "Pt", "Te", "Te", "Pt", "Te", "Te", "Pt", "Te", "Te", "Pt", "Te", "Te", "Pt", "Te", "Te", "Pt", "Te", "Te", "Pt", "Te", "Te", "Pt", "Te", "Te", "Pt", "Te", "Te", "Pt", "Te", "Te", "Pt", "Te", "Ru", "Ru", "Ru", "Ru", "Ru", "Ru", "Ru", "Ru", "Ru", "Ru", "Ru", "Ru", "Ru", "Ru", "Ru", "Ru", "Ru", "Ru", "Ru", "Ru", "Ru", "Ru", "Ru", "Ru", "Ru", "Ru", "Ru", "Ru", "Ru", "Ru", "Ru", "Ru", "Ru", "Ru", "Ru", "Ru", "Ru", "Ru", "Ru", "Ru", "Ru", "Ru", "Ru", "Ru", "Ru", "Ru", "Ru", "Ru", "Ru", "Ru", "Ru", "Ru", "Ru", "Ru", "Ru", "Ru", "Ru", "Ru", "Ru", "Ru", "Ru", "Ru", "Ru", "Ru", "Ru", "Ru", "Ru", "Ru", "Ru", "Ru", "Ru", "Ru", "Ru", "Ru", "Ru", "Ru", "Ru", "Ru", "Ru", "Ru", "Ru", "Ru", "Ru", "Ru", "Ru", "Ru", "Ru", "Ru", "Ru", "Ru", "Ru", "Ru", "Ru", "Ru", "Ru", "Ru", "Ru", "Ru", "Ru", "Ru", "Ru", "Ru", "Ru", "Ru", "Ru", "Ru", "Ru", "Ru", "Ru", "Ru", "Ru", "Ru", "Ru", "Ru", "Ru", "Ru", "Ru", "Ru", "Ru", "Ru", "Ru", "Ru", "Ru", "Ru", "Ru", "Ru", "Ru", "Ru", "Ru", "Ru", "Ru", "Ru", "Ru", "Ru", "Ru", "Ru", "Ru", "Ru", "Ru", "Ru", "Ru", "Ru", "Ru", "Ru"], "positions_A": [[-26.04, 2.043, 22.718], [-26.027, 4.425, 21.451], [-24.086, 3.268, 20.065], [-28.025, 5.541, 22.826], [-27.993, 7.838, 21.392], [-26.088, 6.664, 19.854], [-22.049, 2.038, 22.736], [-22.079, 4.395, 21.388], [-20.078, 3.387, 19.941], [-24.006, 5.665, 22.785], [-24.036, 7.848, 21.26], [-22.16, 6.614, 19.791], [-25.986, 8.958, 22.732], [-26.013, 11.229, 21.298], [-24.003, 10.138, 19.792], [-18.102, 2.148, 22.792], [-18.067, 4.412, 21.35], [-16.206, 3.13, 19.797], [-20.087, 5.598, 22.721], [-20.05, 7.773, 21.178], [-17.971, 6.654, 19.737], [-21.986, 8.955, 22.63], [-22.01, 11.286, 21.297], [-19.976, 10.078, 19.869], [-14.122, 2.235, 22.76], [-14.129, 4.389, 21.196], [-12.161, 3.218, 19.749], [-16.044, 5.503, 22.701], [-16.071, 7.824, 21.324], [-14.082, 6.68, 19.818], [-18.132, 8.85, 22.715], [-18.103, 11.244, 21.453], [-16.128, 10.173, 20.055], [0.028, 0.036, 17.709], [-0.458, 2.604, 17.614], [-4.902, 0.6, 17.639], [-9.365, -1.416, 17.61], [-0.968, 5.165, 17.633], [-5.434, 3.164, 17.612], [-9.866, 1.172, 17.592], [-1.442, 7.757, 17.602], [-5.898, 5.716, 17.601], [-10.346, 3.732, 17.694], [-6.403, 8.297, 17.614], [-10.841, 6.316, 17.623], [-13.266, 7.208, 17.328], [-11.791, -0.501, 17.337], [-2.374, 0.947, 17.312], [-6.845, -1.075, 17.333], [-12.299, 2.074, 17.325], [-2.896, 3.497, 17.339], [-7.334, 1.507, 17.331], [-12.758, 4.65, 17.329], [-3.382, 6.077, 17.341], [-7.824, 4.081, 17.31], [-3.877, 8.662, 17.328], [-8.329, 6.64, 17.309], [-14.498, 5.736, 15.616], [-13.013, -1.977, 15.616], [-3.612, -0.549, 15.616], [-10.044, 7.736, 15.616], [-13.508, 0.594, 15.616], [-4.107, 2.022, 15.616], [-8.56, 0.023, 15.616], [-14.003, 3.165, 15.616], [-4.601, 4.594, 15.616], [-9.055, 2.594, 15.616], [-5.096, 7.165, 15.616], [-9.55, 5.165, 15.616], [-11.966, 6.121, 15.289], [-10.482, -1.592, 15.289], [-1.08, -0.164, 15.289], [-7.513, 8.121, 15.289], [-10.976, 0.979, 15.289], [-1.575, 2.407, 15.289], [-6.028, 0.407, 15.289], [-11.471, 3.55, 15.289], [-2.07, 4.978, 15.289], [-6.523, 2.978, 15.289], [-2.564, 7.55, 15.289], [-7.018, 5.55, 15.289], [-13.162, 4.616, 13.517], [-13.656, 7.187, 13.517], [-4.255, 8.616, 13.517], [-8.708, 6.616, 13.517], [-12.172, -0.526, 13.517], [-2.77, 0.902, 13.517], [-7.224, -1.098, 13.517], [-12.667, 2.045, 13.517], [-3.265, 3.474, 13.517], [-7.718, 1.474, 13.517], [-3.76, 6.045, 13.517], [-8.213, 4.045, 13.517], [-10.63, 5.001, 13.183], [-11.124, 7.572, 13.183], [-15.578, 5.572, 13.183], [-6.176, 7.001, 13.183], [-9.64, -0.142, 13.183], [-14.093, -2.141, 13.183], [-4.692, -0.713, 13.183], [-10.135, 2.43, 13.183], [-14.588, 0.43, 13.183], [-5.186, 1.858, 13.183], [-15.083, 3.001, 13.183], [-5.681, 4.43, 13.183], [-11.825, 3.496, 11.444], [-12.32, 6.067, 11.444], [-2.918, 7.496, 11.444], [-7.372, 5.496, 11.444], [-10.835, -1.646, 11.444], [-1.434, -0.218, 11.444], [-7.866, 8.067, 11.444], [-11.33, 0.925, 11.444], [-1.928, 2.353, 11.444], [-6.382, 0.354, 11.444], [-2.423, 4.924, 11.444], [-6.877, 2.925, 11.444], [-9.293, 3.881, 11.11], [-9.788, 6.452, 11.11], [-14.241, 4.452, 11.11], [-4.84, 5.881, 11.11], [-8.304, -1.262, 11.11], [-14.736, 7.023, 11.11], [-5.334, 8.452, 11.11], [-8.798, 1.31, 11.11], [-13.252, -0.69, 11.11], [-3.85, 0.738, 11.11], [-13.746, 1.881, 11.11], [-4.345, 3.309, 11.11], [-10.489, 2.376, 9.33], [-10.983, 4.947, 9.33], [-1.582, 6.376, 9.33], [-6.035, 4.376, 9.33], [-11.478, 7.518, 9.33], [-2.077, 8.947, 9.33], [-6.53, 6.947, 9.33], [-9.994, -0.195, 9.33], [-0.592, 1.233, 9.33], [-5.046, -0.767, 9.33], [-1.087, 3.804, 9.33], [-5.54, 1.805, 9.33], [-7.957, 2.761, 9.018], [-8.452, 5.332, 9.018], [-12.905, 3.332, 9.018], [-3.503, 4.76, 9.018], [-8.946, 7.903, 9.018], [-13.4, 5.903, 9.018], [-3.998, 7.332, 9.018], [-7.462, 0.19, 9.018], [-11.915, -1.81, 9.018], [-2.514, -0.382, 9.018], [-12.41, 0.761, 9.018], [-3.008, 2.189, 9.018], [-9.152, 1.256, 7.306], [-9.647, 3.827, 7.306], [-14.1, 1.827, 7.306], [-4.699, 3.256, 7.306], [-10.142, 6.398, 7.306], [-14.595, 4.398, 7.306], [-5.194, 5.827, 7.306], [-8.657, -1.315, 7.306], [-15.09, 6.97, 7.306], [-5.688, 8.398, 7.306], [-13.606, -0.744, 7.306], [-4.204, 0.684, 7.306], [-6.62, 1.64, 7.03], [-7.115, 4.212, 7.03], [-11.568, 2.212, 7.03], [-2.167, 3.64, 7.03], [-7.61, 6.783, 7.03], [-12.063, 4.783, 7.03], [-2.662, 6.212, 7.03], [-6.125, -0.931, 7.03], [-12.558, 7.354, 7.03], [-3.156, 8.783, 7.03], [-11.074, -0.359, 7.03], [-1.672, 1.069, 7.03]]}}], "notes_on_the_results": {"notes": ["in the slab's own method the sheet's valence edge lies at +0.06 eV from the Fermi level, so with 0.1 eV of smearing holes enter that band and hold the Fermi level there; the hole barrier uses HSE06's edge with its spin–orbit shift, which lies at +0.33 eV from that one", "a negative hole barrier means that there is none, and its size is overstated, by up to 0.33 eV, since in the slab's own method, which has no spin–orbit coupling, that band begins to fill so much later", "the sheet is bound by over 2 J/m², so mixed states probably fill its gap, and the barriers only say where the free sheet's edges would lie"]}, "run_times": ["starting structure from the learned potential PET-MAD, 2 runs (153 to 177 atoms): 113 to 119 s each on 16 vCPUs (AMD EPYC).", "r²SCAN+rVV10 relaxation in our DFT code, 2 runs (153 to 177 atoms): 1,298 to 4,649 s each on 60 vCPUs (Intel Xeon).", "r²SCAN+rVV10 single point in our DFT code, 2 runs (153 to 177 atoms): 328 to 438 s each on 60 vCPUs (AMD EPYC, Intel Xeon).", "r²SCAN+rVV10 single points on the whole and its two parts in our DFT code, 2 runs (153 to 177 atoms): 313 to 393 s each on 60 vCPUs (Intel Xeon)."]}